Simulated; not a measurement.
{"formula": "Y2Sc4S9", "space_group": "P-3c1", "property": "effective masses", "method": {"name": "r²SCAN without spin–orbit coupling or phonons, as the bare bands' conductivity masses, averaged over each edge's carriers at 300 K", "program": "The DFT code and BoltzTraP2 26.3.1", "known_error": "In our tests against HSE06 with spin–orbit coupling, r²SCAN's mean masses were 8% off for the electrons of 12 semiconductors and 13% off for the holes of nine, which were mostly too light."}, "notes": ["A carrier's mass is the harmonic mean over directions.", "The distance to the next band is the least at one k-point, among the states within 0.1 eV of the edge.", "Coordinates of k are in the reciprocal axes of the conventional cell.", "The remaining notes are on the crystal's structure and ground state.", "The gap in r²SCAN is typically 20 to 30% too narrow, by our tests."], "structure": {"cell": {"a": 6.603, "c": 17.906}, "sites": [["Y", "4c", 0, 0, 0.1485], ["Sc", "4d", "1/3", "2/3", 0.0118], ["Sc", "4d", "1/3", "2/3", 0.3191], ["S", "6f", 0.318, 0, 0.25], ["S", "12g", 0.0241, 0.3773, 0.9172]], "relaxed_in": "r²SCAN", "starting_structure": "a calculated one from the Alexandria database"}, "values": {"electron_mass_mₑ": 1.9, "electron_masses_by_direction_mₑ": {"in the ab plane": 1.7, "along c": 2.6}, "electron_density_of_states_mass_mₑ": 4.6, "effective_density_of_conduction_states_at_300_K_per_cm3": 2.4e+20, "conduction_bottom_at": "near k = (0.31, 0.31, 0)", "distance_to_the_next_conduction_band_eV": 0.0, "hole_mass_mₑ": 0.88, "hole_masses_by_direction_mₑ": {"in the ab plane": 1.1, "along c": 0.61}, "hole_density_of_states_mass_mₑ": 0.86, "effective_density_of_valence_states_at_300_K_per_cm3": 2e+19, "valence_top_at": "Γ", "distance_to_the_next_valence_band_eV": 0.0}, "ground_state": {"method": "r²SCAN", "program": "dft", "energy_above_hull_meV_per_atom": 52, "magnetic_order": "none"}, "run_times": {"this_property": ["r²SCAN single point with band energies, 6 runs (30 atoms, 36 k-points): from 12 s (bands at 19 k-points) to 1.7 min (bands at 320 k-points) on 16 vCPUs (AMD EPYC), summing to 5.7 min.", "BoltzTraP2, band interpolation and Boltzmann transport (30 atoms, 13 bands, 441 irreducible k-points): 10 s on 4 vCPUs (Intel Xeon).", "Together these used 92 vCPU-minutes."]}}